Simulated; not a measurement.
{"formula": "Tl4HgF4", "space_group": "I4/m", "property": "Bader charges", "method": {"name": "r²SCAN+rVV10, with Bader's analysis of the density", "program": "our DFT code", "known_error": "In our tests on over 100 crystals, our DFT code's and VASP's mean charges of an element differed by 0.01 e in the median, and by about 0.3 e at most, in perchlorates, where our DFT code's match a calculation with all the electrons."}, "notes": ["A Bader charge is not an oxidation state: in a salt it's usually smaller, and in an alloy it also counts how the atoms share the space.", "Our own script averages the atoms' charges, and gives any maximum of the density on a bond between two like atoms of a non-metal or metalloid to those atoms.", "The values leave out spin–orbit coupling.", "The remaining notes are on the crystal's structure and ground state.", "Without spin–orbit coupling, the gap in r²SCAN+rVV10 of a halide of Tl or Pb is typically about 10% too narrow.", "With spin–orbit coupling a gap in r²SCAN+rVV10 is usually too narrow, so it needn't be nearer the real one than the gap without."], "caution": "The crystal's structure or ground state is in some doubt; see the notes after the results.", "values": {"mean_charges_e": {"Tl": 0.79, "Hg": 0.02, "F": -0.79}, "mean_basin_volumes_Å3": {"Tl": 27.3, "Hg": 34.6, "F": 13.6}}, "structure": {"cell": {"a": 8.8, "c": 5.115}, "sites": [["Tl", "8h", 0.2124, 0.4043, 0], ["Hg", "2a", 0, 0, 0], ["F", "8h", 0.0641, 0.6459, 0]], "relaxed_in": "r²SCAN+rVV10", "starting_structure": "a calculated one from the Alexandria database"}, "ground_state": {"method": "r²SCAN+rVV10", "program": "our DFT code", "energy_above_hull_meV_per_atom": 51, "magnetic_order": "none"}, "notes_on_the_results": {"notes": ["The remaining notes are on the crystal's structure and ground state.", "The crystal's relaxation moved far from the starting structure.", "The crystal's strongest bonds, judged by their lengths, formed chains before its relaxation, and now form a three-dimensional network."]}, "run_times": {"this_property": ["Our DFT code, r²SCAN+rVV10 single point with Bader charges (9 atoms, 180 k-points): 23 s on 4 vCPUs (Intel Xeon)."]}}